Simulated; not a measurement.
{"formula": "Ti6BiSb", "space_group": "Amm2", "property": "orbital make-up of the electronic states", "method": {"name": "r²SCAN, with Löwdin's projections of the states", "program": "our DFT code", "known_error": "In our tests on 61 crystals, our DFT code and VASP agreed within 0.05 eV on a centre and 1 point on a share nine times in ten, but another choice of orbitals often changes a share by 10 to 60% of itself, and typically moves a centre by 0.1 eV, or by 0.3 for an early metal's d and 0.7 for a metal's p."}, "notes": ["Our DFT code projects the states on free atoms' orbitals, made orthogonal by Löwdin's method, and our own script averages over energy, so counts and shares are approximate.", "A shell's centre is the mean energy of the middle 80% of its filled states, over all its element's atoms, and its marks are the means around their 10% and 90% points. Its count includes its share of the bonds, so a formally empty shell has one too.", "Energies are from the Fermi level, and states are counted down to −17 eV. A shell may have gaps between its marks, so its centre is a mean and needn't be a level. Weight in a distant band can pull a mark far out, and the centre too.", "Densities of states are of both spins, and are converged to about 5%, except beside narrow peaks and in dips. Those at the Fermi level are averaged over about 0.1 eV, so beside a steep edge they take in its tail.", "The rest of the states lies in shells that aren't named, such as most elements' outer s, or in no orbital, as between the atoms. Most metals' empty p shells aren't projected on, so their neighbours' counts and shares take in part of that weight.", "These states are calculated without spin–orbit coupling, which would split Bi 6p and Sb 5p.", "The remaining notes are on the crystal's structure and ground state.", "r²SCAN can give a metal moments that are too large, or that the real one lacks, and can choose the wrong order."], "caution": "The crystal's structure or ground state is in some doubt; see the notes after the results.", "structure": {"cell": {"a": 4.778, "b": 6.21, "c": 9.827}, "sites": [["Ti", "2a", 0, 0, 0], ["Ti", "2b", 0.5, 0, 0.2598], ["Ti", "4d", 0, 0.2349, 0.724], ["Ti", "4e", 0.5, 0.242, 0.5384], ["Bi", "2a", 0, 0, 0.4615], ["Sb", "2b", 0.5, 0, 0.7985]], "relaxed_in": "r²SCAN", "starting_structure": "a calculated one from the Alexandria database"}, "values": {"filled_shells": {"Ti 3d": {"electrons_per_atom": 3.0, "centre_eV": -1.32, "lower_mark_eV": -3.9, "upper_mark_eV": -0.3}, "Bi 6s": {"electrons_per_atom": 1.6, "centre_eV": -12.32, "lower_mark_eV": -12.6, "upper_mark_eV": -10.1}, "Bi 6p": {"electrons_per_atom": 3.8, "centre_eV": -4.09, "lower_mark_eV": -5.6, "upper_mark_eV": -2.4}, "Sb 5s": {"electrons_per_atom": 1.5, "centre_eV": -10.71, "lower_mark_eV": -10.8, "upper_mark_eV": -8.6}, "Sb 5p": {"electrons_per_atom": 3.8, "centre_eV": -4.14, "lower_mark_eV": -5.6, "upper_mark_eV": -2.5}}, "states_at_the_fermi_level_per_eV_per_atom": 0.66, "mean_states_per_eV_per_atom_in_ranges_from_the_fermi_level": {"−1.5 to 0 eV": 1.14, "−0.3 to 0 eV": 0.74, "0 to 0.3 eV": 0.73, "0 to 1.5 eV": 1.0}, "shares_at_the_fermi_level_percent": {"Ti 3d": 90, "Bi 6p": 2, "Sb 5p": 1, "the rest": 7}, "states_at_the_fermi_level_per_eV_per_atom_of_its_element": {"Ti 3d": 0.8, "Bi 6s": 0.005, "Bi 6p": 0.08, "Sb 5s": 0.005, "Sb 5p": 0.072}}, "ground_state": {"method": "r²SCAN", "program": "our DFT code", "energy_above_hull_meV_per_atom": 27, "magnetic_order": "antiferromagnetic"}, "notes_on_the_results": {"notes": ["Within 1.5 eV of the Fermi level the density of states, per eV and atom and averaged over about 0.1 eV, is highest (1.77) at −0.85 eV. It stays above half of that from −1.28 to −0.23 eV. Within 1.5 eV of the Fermi level it is lowest (0.54) at the lower end of that range.", "The remaining notes are on the crystal's structure and ground state.", "Another structure of this formula, one from our own calculations in space group F4_132, lies 18 meV per atom below the crystal.", "In its magnetic order, a distortion strains the crystal by up to 1.2% and shifts atoms by up to 0.05 Å, which is averaged out in the structure that is given."]}, "run_times": {"this_property": ["Our DFT code, r²SCAN single point with density of states (16 atoms, 192 k-points, 1,078-point k-mesh for the density of states, spin-polarised): 8.9 min on 16 vCPUs (AMD EPYC)."]}}